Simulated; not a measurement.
{"formula": "RuO4", "space_group": "C2/c", "property": "core-level shift in X-ray photoemission", "of": {"line": "Ru 3d", "reference": "ruthenium, in space group 194"}, "method": {"name": "r²SCAN without spin–orbit coupling, with a core electron taken out of one atom in a supercell of 40 atoms, and the valence electrons relaxed (ΔSCF). Our own script subtracts the reference crystal's result", "program": "VASP 6.6.1, with our DFT code and pydefect 0.10.1 for a charged supercell's images", "known_error": "In our tests on 16 lines of oxides with a gap, 11 shifts were 0.4 to 1.5 eV above the measured ones, by 1.1 on average, and the others, which were Ti's and those of the narrow-gap Bi₂O₂Se, were up to 0.8 below them."}, "notes": ["The hole leaves the supercell charged. The screening part includes a correction of +0.76 eV for its periodic images, with the electrons' permittivity of 3.2 to 3.4 that our DFT code gives in r²SCAN.", "Counted from the valence band's top, as the known error's measurements of such crystals are too, a shift tells as much of that top as of the atom's charge. Counted from the Fermi level, as most spectra are, the line would lie higher by up to that top's real distance from the conduction band. The top is r²SCAN's, whose error differs between kinds of state, so a small shift between two crystals with unlike tops may be the functional's.", "A positive shift is a higher binding energy than the reference's. The initial-state part is from the level's depth in the ground state, and the screening part is positive where the hole is screened less well than in the reference. Satellites, vibrations and surfaces are left out.", "The level's depth is from the crystal's own cell, and the screening part from two runs of the supercell with the same settings, with the hole and without. There the hole's atom is a species of its own, and the others may have softer PAW files.", "The reference was calculated at its measured structure.", "The remaining notes are on the crystal's structure and ground state.", "In a crystal of molecules, the gap in r²SCAN+rVV10 was typically 35 to 45% narrower than by G₀W₀ in our tests."], "values": {"binding_energy_from_the_valence_band_top_eV": 284.2, "binding_energy_shift_eV": 4.2, "initial_state_part_eV": 1.92, "screening_part_eV": 2.28, "counted_from": "the valence band's top", "reference_counted_from": "the Fermi level"}, "structure": {"cell": {"a": 9.104, "b": 4.285, "c": 8.239, "beta": 116.61}, "sites": [["Ru", "4e", 0, 0.2444, 0.25], ["O", "8f", 0.1188, 0.0171, 0.4272], ["O", "8f", 0.1197, 0.4715, 0.1918]], "relaxed_in": "r²SCAN+rVV10", "starting_structure": "a calculated one from the Materials Project"}, "ground_state": {"method": "r²SCAN+rVV10", "program": "our DFT code", "energy_above_hull_meV_per_atom": 89, "magnetic_order": "none"}, "run_times": {"this_property": ["Our DFT code, r²SCAN DFPT permittivity and Born charges with their ground state (10 atoms, 128 k-points, further k-points of its own for the field's response): 10 s on 16 vCPUs (AMD EPYC).", "pydefect, image-charge correction: 2 s on 4 vCPUs (AMD EPYC).", "Its runs, timed or not, include those on its reference."]}}